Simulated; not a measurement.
{"film": "amorphous In–Ga oxide (In:Ga = 3:1)", "defect": "a doubly ionised oxygen vacancy", "series": "Oxygen vacancies in whole cells of amorphous In–Ga–Zn oxides, from film to film", "method": "Plane-wave PAW DFT in our DFT code, at the one k-point (¼, ¼, ¼) and at the film's own fixed lattice. r²SCAN found the structures, with the middle of a smooth cutoff at 330 eV in the searches and then at 540 eV. HSE06, DD-PBE0 and HISS are single points at those structures, at 510 eV. DD-PBE0 has 1/ε∞ = 0.255 of exact exchange, by the film's calculated ε∞, and HISS is a double range-separated hybrid. An even number of electrons was relaxed without spin, and then tested for a lower magnetic state in r²SCAN, but not in the hybrids. \"HSE06, relaxed\" has each structure converged again in HSE06. The search alone was at the k-point (½, ½, ½). A site is named by the metals about its O in the perfect film. A vacancy's site is the O's place that is left over when all O are matched to those by the least movement. The vacancy was relaxed at every O, and again with each near O halfway into it. Further starts came from a learned potential, which relaxed nine hard shakes at every O, and annealed the 16 lowest sites for 16 ps at up to 900 K. The neutral vacancy was relaxed at every O and about the lowest ionised forms, with metals drawn together, but had no anneal of its own, which may raise the level. A neutral form counts only if it keeps its electrons, though one that gives them to the conduction band may lie lower. A minimum or a hop wasn't kept if its atoms that move over 0.5 Å (16 or more, for a neutral form) form a chain across the cell, and so join their own images. A glass can relax for good when it's disturbed. So at low or limiting minima the defect was undone and the film relaxed, and any gain of over 0.05 eV was added back there, and at each minimum that is nearer to that film than to the first. That test can miss a gain, so a low site may still owe some of its depth to one. It can also find a gain that a form hadn't taken, which puts that form too high. A vacancy's O was put back in its own place and in other holes, 24 of them for the lowest sites. A minimum's chain across the cell was counted from the first film. But once the search had ended, up to two refused minima of charge +2 were tested further, if they lay over 0.05 eV under the lowest and had no chain as counted from a film that had relaxed for good. Each was kept if it stayed that low after more tests for a gain, and also after allowing for its change against plain vacancies in a cell four times as large. A gain that those tests found was also added back at any kept minimum that is nearer to its film than to every earlier one. The table's energies are r²SCAN single points at 540 eV on the search's structures. An O's lowest minimum may also be one that the search for hops came upon, and the low sites were searched hardest. The cell's lowest were relaxed again at 540 eV. A linear fit of ours, of the hybrids' energies to interatomic distances, then picked any further minima of charge +2 that a hybrid might put under the lowest, and up to three of those were converged too. One was passed over if it lay in another relaxed film, or if its own or a neighbour's undoing showed a gain in r²SCAN, or by that fit one of over half its depth in a hybrid. No value is the fit's. A formation energy has the Fermi level at the same method's conduction edge, with the atoms at rest, counts O from ½O₂ and H from ½H₂, and has Kumagai and Oba's correction for a charge's images, as the mean over the cell's converged structures at that charge. The level is the Fermi level at which the lowest forms that were found at the two charges tie, wherever they lie in the cell. It's counted from that edge, so one in the gap is negative. Lengths, charges and harmonic wavenumbers are r²SCAN's. In, Ga and Zn count as bonded to O within 2.65, 2.35 and 2.5 Å, and to H within 2.45, 2.2 and 2.25. A bond to O is broken or made if it passes that by 0.15 Å on both sides.", "film's_making": "The film is modelled by 8 cubic, periodic and stoichiometric cells of 180 atoms, with no surface and no hydrogen of their own. A learned potential cooled each from a melt, at 10 K/ps from 1,900 to 700 K, at no pressure. r²SCAN relaxed the cells to zero pressure, though a cube keeps a shear stress of about 1 GPa, and aged them: it put a vacancy (neutral, and +2) or a proton at each O, or a hydride beside each metal atom, relaxed, undid that and relaxed again, and kept any form that was over 0.04 eV lower with no O–O or metal–metal bond. A wider search can still find lower ones. A sputtered or ALD film isn't made so, and its structure may differ.", "known_errors": "In six cells of different compositions, r²SCAN's search for the ionised vacancy went on with more starts at every O, about 65% more hops and a longer anneal at 1,000 K, which lowered the lowest site in two, by 0.05 and 0.15 eV (2 and 10% of the long-range barrier). None of those cells was of lowered density. A minimum that is nearer to several relaxed films than to the first takes the greatest of their gains, which may be too much. At the search's own sites every method takes r²SCAN's gain, which the lowest has in about a third of the cells. Some of a site's depth in a hybrid may be a gain of the film's that r²SCAN lacks. The remaining tests were of defects at single sites in such films. Forms in five compositions were relaxed again in cells eight times as large, in r²SCAN at the lower cutoff and with no new search. Some bare vacancies then gave their electrons to the band, and fell by 0.4 to 1.5 eV (30% of r²SCAN's gap or more), so the small cell can hold forms that a film wouldn't. They were all three neutral ones whose filled level lay within 0.3 eV of the conduction edge, three of 13 from there to 0.7, and seven of nine at +1 within 0.6, but none of 13 deeper forms. With electrons kept at the defect, 39 levels moved by 0.05 eV (root mean square; 4% of that gap), and 81 formation energies by 0.06, but 20 others, in which more than five atoms move over 0.5 Å, by 0.18 (15%). At the same structures, 16 r²SCAN levels differed in VASP by 0.04 eV, and 40 formation energies by 0.07 (root mean squares; 3 and 5% of the gap). From each method's conduction edge, 29 levels lay on average 0.57 eV higher in r²SCAN than in the RPA with G₀W₀'s edge, and 0.40 higher in HSE06 (19 and 14% of G₀W₀'s gap). DD-PBE0's and HISS's differed from the RPA's by 2 and 5% of it (root mean squares), though their gaps are 17% wider.", "lab_check": "We found no measured thermodynamic level or formation energy of this defect in an amorphous film, so those and their trends with composition are unchecked. In crystalline ZnO, each method makes the vacancy deep, with no stable +1 charge, as is observed. Its filled level's depth there was 32% (1.0 eV) less than its absorption peak's energy in HSE06, which misses our bar of 0.8 eV, and 9 to 11% less in DD-PBE0 and HISS. With no bar set, 53 neutral vacancies' filled levels in amorphous InGaZnO₄ were compared with the mean optical depths of states in two sorts of transistor, which were put down to vacancies only by comparison with DFT. On average HSE06's were 17 and 31% too shallow, DD-PBE0's 36 and 13% too deep, and HISS's within 15%. HSE06's gap of amorphous InGaZnO₄ is 21% under measured ones, and DD-PBE0's and HISS's are 8 to 9% over.", "cell": {"name": "cell 3", "atoms": "In54 Ga18 O108", "side_Å": 13.35, "film's_density_g/cm³": 6.51, "defects_per_cm³": "4e+20"}, "table_in_r²SCAN": {"columns": "the O that was taken out and its metals; after a plain relaxation, the O whose place is vacant, the furthest move of an atom in Å and the energy; and the energy of the lowest minimum that was found with the first O's place vacant. Energies are in eV, over the table's lowest.", "rows": ["72 In2Ga 156 1.5 0.49 1.35", "73 In3Ga 73 0.5 2.20 2.20", "74 In2Ga 74 1.4 1.24 1.24", "75 In3Ga 75 0.9 1.76 1.76", "76 In3Ga 76 1.2 2.21 2.21", "77 In4 77 0.7 1.29 1.10", "78 In4 78 0.7 0.42 0.32", "79 In4 79 0.5 3.42 3.42", "80 In3Ga 80 0.6 0.70 0.63", "81 In3 81 1.2 0.81 0.53", "82 In4 82 0.5 1.89 1.88", "83 In2Ga 83 0.6 2.33 2.01", "84 In4 84 0.7 0.61 0.53", "85 InGa2 85 1.2 0.34 0.27", "86 In4 86 0.3 2.26 2.26", "87 In3Ga 87 0.6 0.72 0.72", "88 In3Ga 88 0.7 1.97 1.47", "89 In4 89 1.5 0.90 0.89", "90 InGa2 90 0.9 0.91 0.62", "91 In3Ga 91 0.6 0.44 0.35", "92 In2Ga 92 1.4 1.12 0.93", "93 InGa2 93 0.9 1.70 1.70", "94 In2Ga 94 1.1 2.04 1.54", "95 In2Ga 95 1.4 1.86 1.32", "96 In2Ga 81 1.6 0.78 0.85", "97 In3Ga 97 1.1 1.26 1.25", "99 In2Ga 99 0.9 1.18 1.18", "100 In2Ga 100 0.5 2.07 1.61", "101 In2Ga 134 2.4 0.22 0.46", "102 In4 102 0.8 2.42 2.42", "103 In4 103 1.4 0.72 0.72", "104 In2Ga 104 0.8 2.65 2.65", "105 In3Ga 105 1.4 0.22 0.22", "106 In3Ga 106 0.8 2.40 2.40", "107 In3 107 0.6 1.33 1.21", "108 In4 108 0.7 1.37 1.34", "109 In4 109 0.5 1.43 1.27", "110 In3 110 0.5 0.68 0.53", "111 In2Ga 111 1.1 0.60 0.11", "112 In4 112 1.5 1.60 1.60", "113 In4 113 0.5 1.40 1.40", "114 In4 114 0.5 0.88 0.78", "115 In2Ga 115 1.3 1.23 1.23", "116 InGa2 116 0.9 1.01 0.84", "117 In4 117 0.6 0.18 0.00", "118 In4 118 0.6 1.92 1.92", "119 In4 119 0.7 1.84 1.61", "120 In2Ga 120 1.4 1.48 1.48", "121 In4 121 1.4 1.81 1.74", "122 In3Ga 122 0.6 1.32 1.31", "123 In3Ga 123 0.5 2.25 2.17", "124 In3 117 2.6 0.18 none", "125 In2Ga 125 1.4 0.35 0.35", "126 In4 126 0.3 2.63 2.63", "127 In2Ga2 127 0.5 3.11 3.11", "128 In3 128 0.8 0.61 0.61", "129 In4 129 1.2 2.35 2.35", "130 In3 130 0.6 1.98 1.95", "131 In2Ga2 131 1.0 1.49 1.40", "132 In3Ga 87 2.2 0.72 none", "133 In2Ga2 133 1.3 1.29 1.29", "134 In4 134 0.5 0.22 0.20", "135 In2Ga 135 1.1 1.69 1.69", "136 In3 136 0.8 1.40 1.37", "137 In3 137 0.6 1.12 0.66", "138 In3 138 0.6 1.62 1.62", "139 InGa2 139 0.9 0.92 0.89", "140 In3 166 1.6 1.53 1.31", "141 In2Ga 128 2.6 0.65 none", "142 InGa2 169 2.7 1.41 2.14", "143 In2Ga 143 0.8 2.25 2.25", "144 In2Ga 144 0.9 1.92 1.90", "145 In3Ga 145 1.0 1.65 1.12", "146 In3 146 0.9 2.21 2.21", "147 In3Ga 147 1.0 0.90 0.12", "148 In2Ga 148 0.9 1.16 0.55", "149 InGa2 110 2.2 0.68 0.52", "150 In2Ga 150 1.3 0.78 0.78", "151 In3Ga 151 0.8 3.00 3.00", "152 In2Ga 152 1.0 0.82 0.82", "153 In3Ga 153 1.6 1.48 1.48", "154 In4 154 0.5 1.49 1.49", "155 In3 155 1.4 1.29 1.29", "156 In4 117 2.2 0.18 0.13", "157 In3 157 0.5 0.46 0.46", "158 In4 158 1.1 1.24 1.24", "159 In3Ga 159 0.7 2.11 2.11", "160 In4 160 1.1 1.47 1.47", "161 In2Ga 155 1.5 1.33 1.73", "162 In3Ga 162 0.6 0.44 0.30", "163 In4 163 1.5 1.95 1.95", "164 In2Ga 164 1.1 2.93 2.44", "165 In4 165 1.1 2.17 2.02", "166 In2Ga 166 0.8 1.52 1.08", "167 In2Ga 167 1.0 0.63 0.63", "168 In3Ga 168 1.2 1.51 1.20", "169 In2Ga 169 0.7 1.41 1.41", "170 InGa2 170 0.6 1.30 1.20", "171 In3Ga 171 1.4 2.35 2.35", "172 In3 89 1.6 0.90 none", "173 In4 173 0.9 1.16 1.16", "174 In4 174 0.9 1.86 1.86", "175 In3 175 0.7 1.23 0.91", "176 In2Ga 168 1.4 1.70 1.88", "177 In2Ga 177 0.5 1.36 1.36", "178 In3Ga 178 1.1 1.16 1.16", "179 In3Ga 155 1.8 1.42 1.81"], "after_a_plain_relaxation": {"mean_eV": 1.39, "standard_deviation_eV": 0.71, "mean_by_metals_eV": {"InGa2": "1.03 at 8 sites", "In3": "1.15 at 15 sites", "In2Ga": "1.37 at 29 sites", "In4": "1.49 at 29 sites", "In3Ga": "1.49 at 23 sites", "In2Ga2": "1.96 at 3 sites"}}}, "O_whose_plain_relaxation_failed_or_spanned_the_cell": {"In3Ga": 1}, "cell's_gap_eV": {"r²SCAN": 1.28, "HSE06": 2.26, "DD-PBE0": 3.0, "HISS": 3.2, "HSE06, relaxed": 2.31}, "lowest_at_charge_+2": [{"site": "O 117 (In4)", "its_metals_in_the_perfect_film_(and_how_many_O_each_has)": "In at 2.14 Å (6 O), In at 2.15 Å (5 O), In at 2.24 Å (6 O), In at 2.28 Å (5 O)", "film's_change": {"furthest_move": "In by 1.30 Å", "move_over_0.5_Å": "1 In and 4 O", "bonds_broken": "4 In–O and 1 Ga–O", "bonds_made": "5 In–O and 1 Ga–O"}, "formation_energy_eV": {"r²SCAN": 1.58, "HSE06": 1.65, "DD-PBE0": 2.32, "HISS": 2.68, "HSE06, relaxed": 1.72}}, {"site": "O 117 (In4)", "its_metals_in_the_perfect_film_(and_how_many_O_each_has)": "In at 2.14 Å (6 O), In at 2.15 Å (5 O), In at 2.24 Å (6 O), In at 2.28 Å (5 O)", "film's_change": {"furthest_move": "In by 1.28 Å", "move_over_0.5_Å": "3 In and 5 O", "bonds_broken": "7 In–O and 1 Ga–O", "bonds_made": "6 In–O and 1 Ga–O"}, "atoms_within_3.5_Å_xyz": "O 1.27 1.50 -0.44; O 1.38 -0.22 1.77; In 0.27 -1.91 1.17; O -1.65 1.73 0.19; In 0.13 2.10 1.26; In 0.81 0.70 -2.23; O -0.99 -0.23 -2.45; O -1.80 -1.94 0.39; In -2.49 0.48 -1.27; O 1.12 -2.73 -0.49; In 2.92 1.06 0.80", "formation_energy_eV": {"r²SCAN": 1.69, "HSE06": 1.66, "DD-PBE0": 2.32, "HISS": 2.62, "HSE06, relaxed": 1.72}}, {"site": "O 111 (In2Ga)", "its_metals_in_the_perfect_film_(and_how_many_O_each_has)": "Ga at 1.82 Å (4 O), In at 2.08 Å (5 O), In at 2.13 Å (5 O)", "film's_change": {"furthest_move": "Ga by 1.65 Å", "move_over_0.5_Å": "1 Ga, 3 In and 8 O", "bonds_broken": "4 In–O and 1 Ga–O", "bonds_made": "6 In–O and 2 Ga–O"}, "atoms_within_3.5_Å_xyz": "O 1.40 -0.47 1.24; In 0.55 -2.11 0.28; O -0.09 -1.53 -1.67; In -0.48 0.45 -2.18; O -0.09 2.30 -1.23; O -2.39 0.15 -1.41; Ga 1.48 2.47 -0.26; O 0.77 2.45 1.39; In -1.21 2.77 1.26; O 2.92 1.48 -0.71; O -2.38 -2.53 0.23", "formation_energy_eV": {"r²SCAN": 1.69, "HSE06": 1.75, "DD-PBE0": 2.4, "HISS": 2.71}, "notes": ["Converging it again in HSE06 moved an atom by 1.1 Å, to another structure, so that has no value."]}], "lowest_at_charge_0,_from_228_starts": [{"site": "O 112 (In4)", "trapped_electrons": {"of_the_highest_filled_level": "In with 3 O has 22% (and gains 0.73 e), In with 4 O has 13% (and gains 0.40 e)", "closest_of_those_metals": "In–In at 2.75 Å, against 3.09 in the perfect film"}, "film's_change": {"furthest_move": "In by 1.44 Å", "move_over_0.5_Å": "2 In and 1 O", "bonds_broken": "3 In–O", "bonds_made": "3 In–O"}, "atoms_within_3.5_Å_xyz": "In -0.57 -0.87 1.65; In -1.11 1.63 0.64; O 0.24 0.95 -2.15; In 2.02 1.04 -1.04; O 2.64 1.05 1.02; O -0.05 -2.79 1.18; O 0.92 -1.98 -2.11; O 0.31 0.21 3.25; O -2.57 -1.66 1.20; O -2.60 -1.34 -1.55; O -3.20 1.27 0.33; In 0.94 -3.30 -0.50", "formation_energy_eV": {"r²SCAN": 2.94, "HSE06": 2.47, "DD-PBE0": 2.48, "HISS": 2.61, "HSE06, relaxed": 2.46}}, {"site": "O 175 (In3)", "trapped_electrons": {"of_the_highest_filled_level": "In with 4 O has 18% (and gains 0.56 e), In with 4 O has 15% (and gains 0.44 e)", "closest_of_those_metals": "In–In at 2.95 Å, against 3.48 in the perfect film"}, "film's_change": {"furthest_move": "In by 0.32 Å"}, "atoms_within_3.5_Å_xyz": "In 1.00 -0.26 -1.45; In 0.05 1.74 0.51; In 0.07 -0.80 2.09; O -2.22 1.41 0.02; O 1.12 -2.20 1.01; O -0.97 -0.46 -2.48; O -1.03 0.97 2.38; O -2.50 -1.18 0.72; O 1.88 0.58 2.18; O 2.81 0.75 -0.66; In -2.73 -0.36 -1.26; Ga -2.65 0.48 1.57; O 0.16 3.14 -1.12; O 1.63 -2.19 -2.08", "formation_energy_eV": {"HSE06": 2.68, "DD-PBE0": 2.71, "HISS": 3.15, "HSE06, relaxed": 2.68}}], "level_(+2/0)_from_the_conduction_edge_eV": {"r²SCAN": 0.66, "HSE06": 0.41, "DD-PBE0": 0.08, "HISS": -0.01, "HSE06, relaxed": 0.37}, "methods_agree_on_its_sign": false, "notes": ["In the search, the defect was undone at 42 minima of charge +2, and the film gained under 0.05 eV at each.", "Of the minima that the fit picked, 1 was converged and kept."], "run_times": ["rough r²SCAN relaxations of a search, in our DFT code, 129 runs (179 atoms): 126 to 2,448 s each on 4 vCPUs (AMD EPYC, Intel Xeon).", "relaxations with a learned potential, and not DFT, 2 runs (179 atoms): 94 to 104 s each on one shared H100.", "anneals by molecular dynamics, and relaxations with a learned potential, and not DFT, 2 runs (179 atoms): 456 to 466 s each on one shared H100.", "r²SCAN single points at the search's sites, with the search for lower states, in our DFT code, 7 runs (179 atoms): 69 to 111 s each on one H100.", "r²SCAN relaxation and single point, in our DFT code, 11 runs (179 to 180 atoms): 264 to 812 s each on 8 vCPUs (AMD EPYC, Intel Xeon).", "single points in HSE06, DD-PBE0, HISS, with the search for lower states, in our DFT code, 20 runs (179 atoms): 44 to 86 s each on one H100.", "HSE06 relaxation and single point, in our DFT code, 10 runs (179 atoms): 23 to 33 s each on one H100.", "single points in HSE06, DD-PBE0, HISS, with the search for lower states, in our DFT code (180 atoms): 824 s on 16 vCPUs (AMD EPYC).", "HSE06 relaxation and single point, in our DFT code (180 atoms): 433 s on 16 vCPUs (AMD EPYC).", "rough r²SCAN relaxations of a search, in our DFT code (180 atoms): 38 s on 8 vCPUs (AMD EPYC).", "single points in r²SCAN, HSE06, DD-PBE0, HISS, with the search for lower states, in our DFT code (180 atoms): 4,662 s on 32 vCPUs (Intel Xeon).", "single points in HSE06, with the search for lower states, in our DFT code (180 atoms): 46 s on one H100.", "the whole cell's rough r²SCAN force constants, by finite differences, in our DFT code, 18 runs (179 atoms): 147 to 213 s each on one H100.", "r²SCAN saddle search and single point, in our DFT code, 10 runs (179 atoms): 213 to 899 s each on 8 vCPUs (AMD EPYC, Intel Xeon).", "HSE06 saddle search and single point, in our DFT code, 10 runs (179 atoms): 32 to 64 s each on one H100.", "the molecule O₂ in each method, in our DFT code (2 atoms): 43 s on one H200."]}